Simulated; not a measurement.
{"formula": "Sc5Ni2Au", "space_group": "I4/mcm", "property": "electric field gradients and quadrupole couplings", "method": {"name": "r²SCAN", "program": "our DFT code", "known_error": "These runs use our DFT code's usual PAW data, as the ground state did."}, "notes": ["The gradients are for atoms at rest. Vzz is the tensor's principal value of largest size. A coupling is the size of eQVzz/h, for the isotope's tabulated quadrupole moment Q (Stone, IAEA, INDC(NDS)-0833, 2021). A site's number counts its element's sites in the structure's order.", "Spin–orbit coupling is left out, which can move the gradients at and beside Au. In our tests it moved some heavy elements' by next to nothing, and Bi's in Bi₂Se₃ by over half.", "The gradients are those of the magnetic state, whose order, uneven filling of the orbitals or slight distortion can give a site a gradient or an asymmetry that the structure's symmetry forbids. Where it makes a site's atoms differ, the largest is given. An NQR line leaves out the hyperfine field of that order, which would split it."], "caution": "Some of these results are doubtful; see the notes after them.", "structure": {"cell": {"a": 7.139, "c": 11.95}, "sites": [["Sc", "4c", 0, 0, 0], ["Sc", "16l", 0.161, 0.661, 0.1391], ["Ni", "8h", 0.3713, 0.8713, 0], ["Au", "4a", 0, 0, 0.25]], "relaxed_in": "r²SCAN", "starting_structure": "a calculated one from the Alexandria database"}, "values": {"sites": {"Sc1": {"Vzz_1e21_V_per_m2": 1.63, "asymmetry": 0.0, "isotope": "45Sc", "quadrupole_coupling_size_MHz": 8.68, "highest_NQR_line_MHz": 1.86}, "Sc2": {"Vzz_1e21_V_per_m2": -0.98, "asymmetry": 0.12, "isotope": "45Sc", "quadrupole_coupling_size_MHz": 5.21, "highest_NQR_line_MHz": 1.12}, "Ni": {"Vzz_1e21_V_per_m2": -4.29, "asymmetry": 0.19, "isotope": "61Ni", "quadrupole_coupling_size_MHz": 16.8, "highest_NQR_line_MHz": 8.45}, "Au": {"Vzz_1e21_V_per_m2": 6.58, "asymmetry": 0.0, "Vzz_axis": "along c (towards a neighbouring Sc)", "isotope": "197Au", "quadrupole_coupling_size_MHz": 87.0, "highest_NQR_line_MHz": 43.5}}}, "ground_state": {"method": "r²SCAN", "program": "our DFT code", "energy_above_hull_meV_per_atom": 24, "magnetic_order": "ferromagnetic"}, "notes_on_the_results": {"notes": ["By Löwdin's projections in our DFT code, Au's d orbitals hold 9.57 electrons, and dxy + dx²−y² − (dxz + dyz)/2 − dz² is +0.01, with z along the axis of Vzz. These counts move charge from anions to cations, so they compare only between sites with like neighbours, and to about 0.03 electron. A positive imbalance makes Vzz more positive, but uneven p orbitals, which aren't counted, often outweigh it.", "The gradient at Au is less sure than the known error says. Those of linear gold(I) were 11 to 38% too small, and those of square-planar gold(III) up to 1.9 mm/s off, most of all where the measured one is near zero.", "The gradient at Ni is less sure than the known error says. In our repeats of gradients over 0.3 × 10²¹ V/m² that passed our other checks, our DFT code's and VASP's sizes differed by over a quarter at 17 of 48 sites of Ni, against 4% of the sites of most other elements.", "At Sc1, Sc2 and Ni, a coarser mesh of k-points may change the gradient by up to a quarter, or by 0.04 × 10²¹ V/m² where it is small.", "The remaining notes are on the crystal's structure and ground state.", "DFT often gives a metal weak moments that the real one lacks, so this one's may not be real."]}, "run_times": {"this_property": ["Our DFT code, r²SCAN single point with electric field gradients (16 atoms, 9×9×9 k-mesh, spin-polarised): 2.6 min on 16 vCPUs (Intel Xeon).", "Our DFT code, r²SCAN single point with electric field gradients on a coarser k-mesh as a check (16 atoms, 7×7×7 k-mesh, spin-polarised): 3.0 min on 4 vCPUs (Intel Xeon).", "Our DFT code, r²SCAN single point (16 atoms, 8×8×8 k-mesh, spin-polarised): 90 s on 16 vCPUs (AMD EPYC).", "Together these used 78 vCPU-minutes."]}}